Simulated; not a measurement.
{"formula": "Al3CrO6", "space_group": "Pc", "property": "band gap and magnetic moments under pressure", "method": {"name": "r²SCAN+U (U = 1 eV on Cr), from cells of slightly less and more volume with the shape and atoms relaxed, at 0 K", "program": "dft", "known_error": "In our tests of r²SCAN on nine mostly stiff crystals without moments, the gap's dE/d ln V was on average 1.0 eV from the measured one and its dE/dP 7 meV per GPa, though a soft crystal's error per GPa can be many times that, and those tests say nothing of a magnet's slopes."}, "notes": ["The remaining notes are on the crystal's structure and ground state.", "In our tests on oxides, the gap in r²SCAN with a U missed measured ones by 0.5 eV on average, and was about as often too wide as too narrow.", "r²SCAN+U can choose the wrong magnetic order, or give one to a crystal that really has none."], "values": {"gap_slope_with_pressure_meV_per_GPa": 11.7, "gap_slope_with_log_volume_eV": -2.92, "least_direct_gap_slope_with_log_volume_eV": -2.96, "log_moment_slope_with_log_volume": 0.14, "hydrostatic_bulk_modulus_GPa": 250}, "structure": {"cell": {"a": 5.186, "b": 4.821, "c": 7.096, "beta": 95.73}, "sites": [["Al", "2a", 0, 0.0016, 0], ["Al", "2a", 0.09, 0.4976, 0.7058], ["Al", "2a", 0.4932, 0.4983, 0.5025], ["Cr", "2a", 0.595, 0.0019, 0.2031], ["O", "2a", 0.141, 0.3429, 0.9496], ["O", "2a", 0.2842, 0.1994, 0.5972], ["O", "2a", 0.442, 0.3623, 0.2573], ["O", "2a", 0.6478, 0.1643, 0.9551], ["O", "2a", 0.7945, 0.3099, 0.599], ["O", "2a", 0.9555, 0.154, 0.2581]], "relaxed_in": "r²SCAN+U (U = 1 eV on Cr)", "starting_structure": "a calculated one from the Materials Project"}, "ground_state": {"method": "r²SCAN+U", "program": "dft", "energy_above_hull_meV_per_atom": 17, "band_gap_eV": 3.72, "magnetic_order": "antiferromagnetic"}, "notes_on_the_results": {"notes": ["With 2% less and more volume (steps of 0.02 in ln V), and the shape and atoms relaxed, in the same magnetic order, the pressure changes by +5.20 and −4.79 GPa, which is a bulk modulus of 250 GPa. Each 1% of volume changes a by 0.34%, b by 0.31% and c by 0.35%, and the angles too.", "The r²SCAN+U gap changes by +59 meV when squeezed and by −58 meV when stretched, so dE/d ln V is −2.92 eV and dE/dP is 11.7 meV per GPa.", "The least direct gap changes by +59 meV when squeezed and by −59 meV when stretched, so its dE/d ln V is −2.96 eV and its dE/dP is 11.9 meV per GPa.", "The integral of the spin density's size, which is 0.32 μB per atom, changes by −0.28% when squeezed and by +0.29% when stretched, so d ln m/d ln V is 0.14."]}, "run_times": {"this_property": ["r²SCAN+U relaxation in a fixed cell, 7 runs (40 atoms, 120 k-points, spin-polarised): from 69 s (2 steps) to 2.5 min (4 steps) on 16 vCPUs (AMD EPYC), summing to 12 min.", "r²SCAN+U single point with band energies, 3 runs (40 atoms, 120 k-points, bands at 30 k-points, spin-polarised): 51 to 75 s each on 16 vCPUs (AMD EPYC), summing to 3.0 min.", "Together these used 3.9 vCPU-hours."]}}